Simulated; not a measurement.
{"formula": "MoS2", "space_group": "P6_3/mmc", "property": "point defect", "of": {"defect": "interstitial K"}, "method": {"name": "DD-RSH-CAM supercell at one k-point, with the atoms relaxed from where r²SCAN+rVV10 left them after a search in PBEsol, and corrected for its size, with r²SCAN+rVV10's changes of energy in a larger supercell of 114 atoms", "program": "VASP 6.6.1, with our DFT code for the band gap and the permittivities, and pydefect 0.10.1 for the correction", "known_error": "This sort of defect wasn't checked systematically, but donors' levels deeper than 0.1 eV were 0.4 eV from measured ones on average, and anion vacancies' 0.2 eV; those tests had no larger supercell and no relaxation in the hybrid. This method failed a later check on impurities of many sorts, though it would have passed without the cases in Ge. It missed 6 of 24 measured levels, and we allowed at most a fifth. With each missed one put at a band edge, it was off by 19% of the gap on average, and a guess of mid-gap by 28%. That leaves out 82 more, which it hadn't settled or hadn't been run for. Of the 17 in hosts other than Ge it missed 3, and was off by 14%, against that guess's 25%."}, "notes": ["Charges from +1 to −1 were calculated, in a supercell of 54 atoms whose images lie 9.5 Å apart. There, at one mean-value k-point, away from Γ, VASP relaxed eight defect structures with PBEsol, and then, with r²SCAN+rVV10, the best at each charge that the defect held. A relaxation stops, often at its first step in the second functional, once it is predicted to gain under 4 meV more in the first or 8 meV in the second, and that gain is counted. One that runs out of steps may have up to 50 meV left. The size correction (after Kumagai and Oba) uses a static permittivity of 5.8 to 14.8 by axis.", "Only its likeliest places were calculated, so a lower one may have been missed. Only the nearest neighbours are listed, so longer bonds may be left out."], "caution": "Some of these results are doubtful; see the notes after them.", "values": {"host_band_gap_eV": 1.47, "stable_charges": [1, 0], "transition_levels": [{"charges": "+1/0", "above_valence_band_eV": null, "below_conduction_band_eV": null}]}, "structure": {"cell": {"a": 3.173, "c": 12.435}, "sites": [["Mo", "2c", "1/3", "2/3", 0.25], ["S", "4f", "1/3", "2/3", 0.6249]], "relaxed_in": "r²SCAN+rVV10", "starting_structure": "a measured one from the Crystallography Open Database"}, "ground_state": {"method": "r²SCAN+rVV10", "program": "our DFT code", "energy_above_hull_meV_per_atom": 0, "magnetic_order": "none"}, "notes_on_the_results": {"notes": ["VASP then relaxed the perfect cell and two of the defect's structures in DD-RSH-CAM, on the same lattice but without dispersion forces. The perfect cell's atoms moved by up to 0.02 Å, which gained 0.23 eV, and the defect's structures were given the same moves beforehand. The valence-band top is the perfect cell's highest level, moved by r²SCAN's step from its k-point to the true top. The gap of 1.47 eV is DD-RSH-CAM's by our DFT code on r²SCAN's structure, less the 0.01 eV by which relaxing narrowed it at the cell's k-point. DD-RSH-CAM's share of exact exchange falls from 100% at short range to 8% at long range, which is the inverse of the crystal's electronic permittivity, and is half way between at 0.3 Å. Where a band edge is made of d levels whose shell isn't full, DD-RSH-CAM's gap can be far too wide: by 1 to 3 eV in the monoxides from MnO to NiO (Liu et al., 2020, J. Phys.: Condens. Matter 32, 015502). In our tests it is 0.7 eV too wide in TiO₂, whose shell is empty, and in LiCoO₂, whose cobalt has no moment, it is 6.5 eV where HSE06 gives 4.2.", "A carrier is widely spread in the hybrid. In so small a cell its exchange with itself and the size correction then make its level too deep, so that isn't settled.", "With r²SCAN+rVV10, VASP also relaxed the states that are stable or nearly so in a larger supercell, of 114 atoms whose images lie 13.8 Å apart, and corrected them likewise. That changed their energies by +0.21 eV at +1. DD-RSH-CAM wasn't run in that cell, and its energies at those charges are given the same changes.", "As the Fermi level rises through the gap, the defect's charge goes from +1 to 0. (+1/0) isn't settled, and came out 1.28 eV above the valence-band top and 0.19 eV below the conduction-band bottom. No negative state was found to be stable in the gap.", "Counting from the valence-band top, the study from r²SCAN+rVV10's energies, in HSE06's gap of 1.5 eV, has (+1/0) shallow, about 0.09 eV from the conduction-band bottom by a hydrogen-like model.", "At a charge of +1, it has 6 S at 2.69 Å. At a charge of 0, with one unpaired electron and 82% of the atoms' spin on seven Mo, it has 6 S at 2.70 Å.", "The defect's own relaxation in DD-RSH-CAM gained 0.01 eV at +1 and 0.05 eV at 0. At a charge of 0 a carrier has a wide orbital, which in so small a cell gains up to 0.16 eV too much by exchange with itself, so it may be bound that much less.", "The following capture's numbers are only for information, and aren't settled, since its level isn't. At a charge of 0 the defect can capture a hole from the valence-band top, which frees 1.28 eV. The atoms then move, by 0.8 amu^½ Å in mass-weighted distance, and give 0.03 eV to phonons, so the emission peaks at 1.24 eV. They relax too little within the cell for the phonons' energy to be told from noise, but by a classical estimate the band is 0.10 eV wide at half its height at 300 K. As it came, that energy is 41 meV, for a Huang–Rhys factor of 0.8, which is only for information. The two states' parabolas cross 11.4 eV up, which is the classical barrier to capture without light. Any error in DD-RSH-CAM's gap passes into these energies.", "The functionals r²SCAN+rVV10, HSE06 and DD-RSH-CAM agree that this defect can turn positive (a donor level), and that it is stable at a charge of +1 and 0. A level counts here however deep it is, and needn't dope the crystal. The one level that can be compared is (+1/0): r²SCAN+rVV10 and HSE06 make it shallow by the same hydrogen-like model, and differ by under 1% of the gap. Levels that aren't settled in DD-RSH-CAM are left out of this comparison, and the functionals may differ more on those. These results aren't independent: each hybrid starts from r²SCAN+rVV10's structures and spins and tries no other charge, and r²SCAN+rVV10 takes HSE06's band edges.", "Across a series of dopants between the atoms in this crystal, r²SCAN+rVV10 and HSE06 mostly agree on the trend of the levels that both give as values. Among 18 dopants, 64 pairs of those levels have the same charges and lie at least 5% of the gap apart in some functional, and both put 55 of these pairs in the same order. That leaves out any level that one of them doesn't settle, on which they may agree less. On whether a dopant can turn positive, negative, both or neither anywhere in the gap, they agree for 22 of the 23 whose stable charges both give. DD-RSH-CAM has too few of those levels to be compared.", "The remaining notes are on the crystal's structure and ground state.", "At its size, the gap in r²SCAN+rVV10 is typically 20 to 40% too narrow, by our tests, and can be under half the real one."]}, "run_times": {"this_property": ["Our DFT code, r²SCAN DFPT permittivity and Born charges with their ground state (6 atoms, 243 k-points, further k-points of its own for the field's response): 32 s on 4 vCPUs (Intel Xeon).", "Our DFT code, RPA@r²SCAN dielectric matrix at one q-point with its ground state (6 atoms, 9 k-points, 973 empty bands, 150 eV screening cutoff): 5 s on 16 vCPUs (AMD EPYC).", "Our DFT code, DD-RSH-CAM single point (6 atoms, 243 k-points): 16 s on 16 vCPUs (AMD EPYC).", "Our DFT code, DD-RSH-CAM's screened stand-in single point with band energies (6 atoms, 243 k-points, bands at 4 k-points): 43 s on 16 vCPUs (AMD EPYC).", "Our DFT code, r²SCAN single point, 2 runs (6 atoms): 4 s (98 k-points) and 9 s (432 k-points) on 4 vCPUs (Intel Xeon).", "Our DFT code, r²SCAN single point with band energies, 4 runs (6 atoms): from 7 s (98 k-points, bands at 8 k-points) to 11 s (98 k-points, bands at 79 k-points) on 4 vCPUs (Intel Xeon), summing to 34 s.", "Our DFT code, HSE06 single point with band energies (6 atoms, 243 k-points, bands at 4 k-points): 47 s on 16 vCPUs (Intel Xeon).", "Our DFT code, r²SCAN DFPT Γ-point phonons, permittivity and Born charges with their ground state (6 atoms, 243 k-points, further k-points of its own for the field's response): 12 s on 16 vCPUs (Intel Xeon).", "pydefect, finite-size charge corrections, 12 runs: 2 to 3 s each on 4 vCPUs, summing to 29 s.", "Its runs, timed or not, include those on the perfect crystal, and the semilocal search for the defect's structures."]}}